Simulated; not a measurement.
{"formula": "Ag2FeF6", "space_group": "P4_2/mnm", "property": "magnetic moments under pressure", "method": {"name": "r²SCAN+U (U = 2.5 eV on Fe), from cells of slightly less and more volume with the shape and atoms relaxed, at 0 K", "program": "dft", "known_error": "In our tests of r²SCAN on three strongly magnetic metals, the net moment's fall with pressure was within 12% of the measured one in two of them, but three times too small in YFe₂, and in 29 crystals whose d ln m/d ln V was 1 or more, another meta-GGA found no magnetic order in half, and typically differed by a factor of two in the rest."}, "notes": ["The remaining notes are on the crystal's structure and ground state.", "r²SCAN+U can choose the wrong magnetic order, or give one to a crystal that really has none."], "caution": "Some of these results are doubtful; see the notes after them.", "values": {"log_moment_slope_with_log_volume": 0.01, "hydrostatic_bulk_modulus_GPa": 83.1}, "structure": {"cell": {"a": 4.964, "c": 10.324}, "sites": [["Ag", "4e", 0, 0, 0.3366], ["Fe", "2a", 0, 0, 0], ["F", "4f", 0.2706, 0.2706, 0], ["F", "8j", 0.3125, 0.3125, 0.3593]], "relaxed_in": "r²SCAN+U (U = 2.5 eV on Fe)", "starting_structure": "a calculated one from the Open Quantum Materials Database"}, "ground_state": {"method": "r²SCAN+U", "program": "dft", "energy_above_hull_meV_per_atom": 24, "magnetic_order": "ferrimagnetic"}, "notes_on_the_results": {"notes": ["With 2% less and more volume (steps of 0.02 in ln V), and the shape and atoms relaxed, in the same magnetic order, the pressure changes by +1.74 and −1.58 GPa, which is a bulk modulus of 83.1 GPa. Each 1% of volume changes a by 0.43% and c by 0.15%.", "The integral of the spin density's size, which is 0.60 μB per atom, changes by −0.03% when squeezed and by 0.00% when stretched, so d ln m/d ln V is 0.01. The net moment doesn't change.", "Its elastic constants didn't settle whether the structure is mechanically stable, and these results are for it with its symmetry kept.", "The remaining notes are on the crystal's structure and ground state.", "The crystal comes out as a metal with its U, which suits insulators: a U favours moments, and an order of charges or orbitals that would open a gap can be missed."]}, "run_times": {"this_property": ["r²SCAN+U relaxation in a fixed cell, 5 runs (18 atoms, 384 k-points, spin-polarised): from 27 s (3 steps) to 41 s (4 steps) on 16 vCPUs (AMD EPYC), summing to 2.6 min."]}}